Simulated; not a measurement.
{"material": "amorphous Sn₆₁In₃₉ oxide", "nominal_atomic_percent": {"In": 13.9, "O": 64.35, "Sn": 21.75}, "how_its_cells_were_made": "The learned potential PET-MAD-S 1.6 cooled 6 melts of about 101 atoms (starting temperature 3400 to 3800 K) at 75 to 240 K/ps, with its pressure corrected to DFT's, to 45% of their starting temperature, and then to 300 K in a few ps. VASP, in r²SCAN+rVV10 without spin, then relaxed each glass's atoms and volume at 0 K. Springs kept the hot anions from pairing. So fast a quench leaves more disorder than a real glass has, and the composition may really crystallise or unmix.", "cell": "Number 4 of 6. One cell's values scatter about the glass's.", "atoms_in_the_cell": {"In": 14, "O": 65, "Sn": 22}, "structure": {"method": "A learned potential's quench, last relaxed in r²SCAN+rVV10 by our DFT code.", "cubic_cell_side_angstrom": 10.831, "positions_angstrom": {"In": [[5.74, 8.05, 8.33], [0.2, 5.82, 1.18], [9.63, 9.02, 1.87], [4.3, 2.17, 4.29], [0.33, 3.25, 9.47], [0.14, 7.28, 4.2], [8.59, 0.77, 10.57], [7.45, 3.71, 8.71], [8.28, 9.79, 4.61], [2.98, 8.3, 0.86], [5.13, 5.58, 6.15], [3.52, 2.93, 1.01], [6.37, 8.8, 0.83], [1.65, 0.19, 8.04]], "O": [[5.46, 10.18, 8.13], [1.41, 6.6, 7.59], [6.06, 1.9, 8.88], [9.04, 5.61, 0.48], [1.22, 3.28, 5.3], [1.24, 5.65, 3.09], [7.09, 8.1, 4.06], [2.63, 4.22, 7.88], [8.2, 0.25, 8.6], [3.38, 1.27, 8.67], [9.16, 8.33, 5.99], [9.34, 6.96, 2.89], [0.96, 0.57, 5.87], [6.52, 0.15, 0.26], [2.6, 3.32, 2.94], [6.52, 10.34, 5.83], [4.17, 3.93, 10.06], [4.66, 9.07, 10.47], [6.37, 6.81, 9.93], [5.33, 6.19, 4.1], [4.4, 8.51, 5.51], [5.02, 2.02, 2.36], [8.12, 1.85, 1.51], [2.09, 9.87, 2.15], [0.17, 9.49, 8.11], [5.35, 9.74, 2.47], [7.71, 5.21, 5.19], [6.55, 6.98, 6.7], [7.95, 2.7, 6.73], [7.62, 4.29, 2.83], [10.6, 3.83, 7.45], [2.96, 9.61, 7.29], [8.02, 10.29, 2.62], [3.62, 0.88, 0.55], [3.74, 6.41, 0.01], [7.94, 8.31, 8.4], [10.34, 5.94, 5.68], [3.47, 7.39, 2.72], [4.92, 1.63, 6.45], [1.8, 10.28, 10.1], [10.36, 3.86, 1.89], [2.18, 7.85, 9.75], [8.45, 5.5, 8.33], [6.33, 6.82, 1.71], [1.41, 2.4, 0.27], [5.68, 4.26, 7.64], [0.52, 7.92, 1.09], [6.76, 1.7, 4.25], [1.6, 8.56, 5.0], [2.68, 6.01, 5.37], [10.24, 7.23, 9.38], [9.02, 0.31, 6.16], [0.08, 1.47, 8.31], [9.72, 2.65, 4.53], [4.04, 6.83, 7.77], [3.41, 0.25, 4.58], [10.31, 10.52, 0.39], [1.15, 5.02, 10.28], [10.4, 9.46, 3.75], [8.33, 8.53, 0.32], [4.48, 4.63, 1.91], [6.83, 4.12, 10.75], [4.29, 4.07, 4.92], [0.84, 1.18, 2.88], [9.09, 2.87, 10.02]], "Sn": [[9.16, 9.63, 7.56], [10.45, 2.01, 6.38], [2.66, 7.78, 6.5], [4.77, 0.22, 9.89], [0.45, 8.75, 9.99], [3.37, 5.34, 3.45], [1.43, 10.43, 4.1], [8.49, 3.75, 1.04], [5.08, 8.17, 3.67], [2.62, 5.95, 9.22], [1.16, 4.93, 6.46], [6.54, 0.8, 2.31], [7.84, 3.27, 4.65], [0.64, 3.16, 3.37], [8.51, 6.5, 6.61], [4.28, 2.99, 8.24], [6.91, 0.99, 7.16], [5.41, 5.46, 0.36], [4.46, 10.43, 6.22], [1.5, 0.53, 0.92], [8.41, 6.9, 9.89], [7.45, 6.26, 3.32]]}}, "density": {"method": "The volume that VASP's r²SCAN+rVV10 gave after the learned potential's quench.", "known_error": "It was 4% from the measured density (root mean square) in 45 oxide glasses and dense films.", "g_per_cm3": 6.87}, "thermal_conductivity": {"method": "Calculated by the harmonic theory of Allen and Feldman, in r²SCAN+rVV10 without spin, by our plane-wave PAW DFT code. That relaxed the cell's atoms again at its volume, to 0.003 eV/Å, and found its force constants by perturbation theory, at 500 eV and Γ. They were interpolated to 4×4×4 wavevectors, with the long-ranged forces of the Born charges. A mode's diffusivity sums its couplings to the others by the heat flux, and we gave that sum's delta function a Gaussian's standard deviation of 1.1 meV, which is four spacings of the lower half of the modes. The modes have Bose–Einstein statistics, and the structure is frozen at every temperature. Anharmonicity, the long free paths of sound waves, any electrons' heat and a film's interfaces are left out.", "known_error": "It usually reads low, and it failed its check on films. For about 55 bulk oxide glasses at room temperature, it gave a median 0.8 of the measured value, and 0.65 to 1.1 for eight in ten. About a quarter of those were measured as diffusivities, which we multiplied by our own heat capacities. For 19 oxide and nitride films the median was 0.8 too, but that range was 0.5 to 1.6, and it predicted the changes between one laboratory's films no better than assuming none. In–Zn and In–Ga–Zn oxides read 0.45 to 0.75, and no oxide of Hf or Zr could be checked. Other temperatures are nearly unchecked, and the cold values can be much lower still, as Si₃N₄'s was at 100 K.", "at_300_k_w_per_m_k": 0.862, "along_x_y_and_z_at_300_k_w_per_m_k": [0.792, 0.899, 0.895], "by_temperature_w_per_m_k": {"100 K": 0.467, "150 K": 0.623, "200 K": 0.732, "250 K": 0.809, "300 K": 0.862, "400 K": 0.927, "500 K": 0.963, "600 K": 0.984}}, "dielectric_response": {"method": "Perturbation theory in r²SCAN+rVV10 by our DFT code, on a shifted 2×2×2 mesh, with the ions' part from the harmonic modes at Γ. One soft mode can dominate that part in a cell.", "known_error": "These weren't themselves checked against measurements. In 356 oxide cells both constants were a median 2% above those of a method in VASP, whose static constant erred by about 25% against measured oxides. That one was 1.6 to 1.8 times too high for five of nine films with much La or Zr, and only 0.4 to 0.6 of the four highest measured constants, those of Nb₂O₅, SrTa₂O₆, LaLuO₃ and a bismuth borate.", "electronic_dielectric_constant": 4.49, "static_dielectric_constant": 20.1, "mean_born_charges_e": {"In": 3.4, "O": -2.13, "Sn": 4.13}}, "notes_on_the_results": {"remarks": ["1 of the 6 melts showed Bragg peaks at first, and ended amorphous only when cooled again, faster."]}, "run_times": ["r²SCAN+rVV10 relaxation, perturbation theory with a field and Allen–Feldman sums in our DFT code (101 atoms): 805 s on 16 vCPUs (AMD EPYC)."]}